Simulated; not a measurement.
{"material": "amorphous SiO₂/largely crystalline HfO₂ with an oxide layer of 50% Nb and 50% Zr", "family": "dipole layers between amorphous silica and largely crystalline hafnia", "design": {"dopant": "Nb", "codopant": "Zr", "share": 50}, "added_cations_1e14_per_cm2": {"Nb": 3.63, "Zr": 3.63}, "method": "Learned potentials made this structure. NEP89 quenched the two films, and PET-MAD relaxed them, and then, with every mass set to 25 u, melted the middle of the stack at 5000 K, held it at 3200 K for 4.5 ps, cooled it to 1400 K in 9 ps and then to 100 K, and relaxed it. r²SCAN at 500 eV (PAW, Γ point, dipole correction) then relaxed it for up to 12 steps, towards 0.12 eV/Å. Atoms tagged 0 stayed where the potentials put them, and those tagged 2 moved as one body. The undoped stacks' and crystalline oxides' values were calculated beforehand in the DFT code, with the same PAW files. A threshold shift is the vacuum step of a blank, which is the same stack with a layer of HfO₂, less this stack's.", "check_against_measurements": "This method missed its check: for six elements, differences between mean shifts were 0.32 V off, where 0.25 was allowed and predicting no change gives 0.44. That supports a large change's direction, and not its size. The other quantities are unchecked. No measured shift was compared for Nb. No measured shift was compared for Zr.", "limits": "There is no silicon channel, gate metal or fixed charge, and the layer was put at the interface by hand. The potentials have no explicit long-range electrostatics. PET-MAD's energies favour large dipoles more than r²SCAN's do, so it probably exaggerates differences between layers. The slab's free faces can set its gap. The melt's height is fixed by an assumed volume for each oxide, which the added thickness mostly repeats.", "note": "This is one small glass. Its step scatters from glass to glass by 0.6 to 1.2 V, depending on the layer, so only the mean of many is a prediction. A state's shares are as the DFT code divides it among the atoms, and another division would give other shares.", "zero_of_the_shifts": "The blank only adds HfO₂ to HfO₂, which should shift nothing, yet its vacuum step lies 0.26 ± 0.05 V from that of the stack with no layer, for an unknown cause. So the zero of these shifts is unsure by about that much, and those from the blank were mostly more negative than the measured ones. This layer's mean shift is negative from the blank and positive from the stack with no layer, so the calculation doesn't show which way it moves a threshold.", "threshold_shift_of_all_cells_V": {"mean": -0.132, "standard_error": 0.067, "cells": 126, "mean_from_the_stack_with_no_layer": 0.133}, "r2SCAN": {"vacuum_step_hafnia_less_silica_eV": -1.698, "slab_gap_eV": 3.61, "highest_filled_state_shares": {"O": 0.95, "Si": 0.0, "Hf": 0.04, "Nb": 0.0, "Zr": 0.0}, "lowest_empty_state_shares": {"O": 0.32, "Si": 0.01, "Hf": 0.01, "Nb": 0.62, "Zr": 0.04}, "threshold_shift_V": 0.596, "largest_force_left_eV_per_angstrom": 0.194, "dopants": {"Nb": {"effective_coordination_number": 4.87, "oxygen_bond_angstrom": 1.922, "share_of_its_oxygens_on_Si": 0.32, "share_of_its_oxygens_on_Hf": 0.37}, "Zr": {"effective_coordination_number": 5.1, "oxygen_bond_angstrom": 2.083, "share_of_its_oxygens_on_Si": 0.33, "share_of_its_oxygens_on_Hf": 0.43}}, "Si_O_Si_bridges": 42, "oxygens_on_one_Si": 12, "O_O_bonds": 0}, "structure_from_the_learned_potentials": {"cell_angstrom": [10.5, 10.5, 29.0], "elements": "O Si O Si O O Si Si O Si O Si O O O O Si O O O O Si Si O O O Si O O O O O Si O O O O Si O O O O Si O O Si Si Si O O O Si O O Si O O O O O O Si Si O O O O O Si Si Si Si O O O O O Hf O Hf O Hf O O O O Hf O O O Hf O O O Hf Hf O O O O O Hf O O O Hf O O O O O Hf Hf Hf Hf Hf Hf O O Hf O O O O Hf Hf O Hf O O Hf O Hf O O O O Hf Hf Hf O O O O O O O O O O Nb Nb O Zr O Nb O O O O Zr Zr O O O Nb O O Zr O", "tags": "11000111100000111010100001100110101010001001010000001100100111111111110012121112111122121221121111122122122212211212212221221212222211112212121111111111111111111111111111", "positions_angstrom": [[6.754, 0.635, 14.562], [6.977, 2.519, 11.064], [5.775, 4.204, 5.382], [0.482, 7.724, 6.026], [7.397, 4.171, 7.392], [2.723, 3.488, 9.752], [5.66, 0.001, 10.762], [2.074, 8.257, 12.522], [6.63, 3.737, 12.031], [7.151, 4.893, 5.946], [1.87, 5.605, 8.261], [2.647, 4.184, 8.272], [4.549, 8.046, 6.284], [10.038, 4.964, 7.257], [7.042, 2.797, 9.475], [6.138, 6.006, 11.072], [5.896, 6.951, 9.78], [0.224, 9.252, 5.481], [7.331, 7.763, 9.688], [6.677, 8.81, 7.396], [5.71, 1.54, 11.212], [1.114, 0.074, 5.934], [10.056, 5.0, 5.626], [2.691, 8.866, 8.187], [0.391, 0.531, 7.302], [9.434, 5.623, 12.316], [1.987, 3.299, 11.186], [0.072, 7.45, 7.601], [1.223, 1.496, 5.153], [10.219, 6.146, 9.771], [6.61, 8.46, 14.263], [8.544, 4.627, 5.122], [3.335, 8.839, 9.763], [0.797, 4.043, 5.146], [1.206, 4.73, 11.451], [3.434, 2.932, 5.437], [6.794, 10.251, 9.611], [5.918, 7.465, 6.915], [4.088, 4.281, 7.536], [10.306, 6.548, 5.144], [3.128, 9.15, 13.383], [8.363, 1.619, 7.487], [0.286, 5.98, 8.282], [9.604, 3.765, 10.307], [2.669, 10.062, 5.987], [4.679, 5.754, 15.007], [9.507, 0.617, 8.11], [7.537, 9.067, 8.742], [5.611, 6.534, 8.207], [2.092, 7.518, 5.974], [8.942, 9.605, 8.214], [4.738, 3.371, 6.34], [8.426, 1.895, 11.566], [9.877, 1.153, 9.56], [7.131, 2.637, 7.877], [1.788, 3.089, 7.399], [5.92, 5.918, 16.028], [5.706, 2.26, 7.11], [6.842, 6.506, 5.978], [4.947, 5.433, 13.392], [4.175, 10.197, 10.152], [9.806, 2.212, 10.742], [6.317, 5.235, 12.51], [4.491, 7.725, 10.059], [2.312, 6.697, 12.824], [2.182, 8.609, 10.908], [6.112, 9.756, 12.144], [8.574, 9.826, 13.312], [6.92, 9.88, 13.545], [10.165, 5.125, 11.022], [1.808, 2.898, 5.762], [3.081, 8.616, 6.621], [8.886, 0.235, 20.16], [1.963, 9.022, 23.874], [10.311, 0.454, 18.094], [5.463, 9.02, 23.87], [5.488, 8.005, 19.994], [0.154, 6.945, 19.756], [8.894, 8.03, 19.932], [3.714, 2.622, 23.437], [1.926, 2.821, 19.985], [3.734, 1.667, 19.695], [5.387, 8.982, 16.47], [7.222, 5.525, 18.246], [3.716, 4.092, 22.046], [7.215, 4.091, 22.055], [5.494, 4.274, 18.346], [1.972, 6.579, 23.819], [1.964, 5.519, 20.259], [0.213, 4.095, 22.058], [7.213, 2.618, 23.441], [4.013, 0.456, 15.206], [5.509, 0.268, 20.218], [8.963, 6.578, 23.826], [3.68, 6.987, 19.776], [0.202, 1.675, 19.727], [4.352, 0.696, 18.016], [1.869, 8.013, 19.942], [5.491, 5.442, 20.151], [1.967, 3.771, 23.866], [7.217, 1.366, 21.855], [5.445, 9.502, 18.528], [3.722, 6.62, 21.86], [0.206, 1.369, 21.86], [0.136, 8.384, 18.168], [5.466, 5.209, 22.343], [0.211, 9.34, 22.061], [7.216, 6.618, 21.864], [7.199, 0.393, 18.066], [3.712, 9.34, 22.054], [8.961, 3.769, 23.874], [8.984, 4.36, 18.284], [1.961, 4.371, 18.642], [3.715, 7.871, 23.447], [1.831, 9.485, 18.317], [0.213, 7.874, 23.454], [8.963, 5.21, 22.35], [1.978, 0.256, 20.031], [5.464, 1.326, 23.806], [7.213, 7.87, 23.451], [3.712, 1.365, 21.855], [9.032, 2.821, 19.859], [7.215, 9.338, 22.056], [5.465, 6.576, 23.82], [8.908, 9.446, 18.405], [0.212, 2.622, 23.444], [5.479, 2.817, 19.798], [5.464, 10.454, 22.337], [0.215, 6.621, 21.869], [8.961, 9.022, 23.878], [1.962, 10.458, 22.343], [5.461, 3.768, 23.867], [7.184, 6.828, 19.787], [3.649, 8.594, 18.433], [0.255, 0.146, 15.18], [8.963, 5.478, 20.136], [1.962, 1.33, 23.811], [8.962, 10.458, 22.344], [7.274, 1.693, 19.743], [1.966, 5.211, 22.344], [3.684, 5.603, 18.29], [8.959, 1.327, 23.817], [2.013, 0.931, 17.335], [7.165, 8.237, 18.126], [3.575, 3.15, 18.123], [0.277, 5.557, 18.267], [2.947, 3.316, 12.467], [9.026, 2.051, 16.065], [7.334, 3.022, 18.074], [0.609, 8.657, 13.196], [0.403, 1.656, 16.398], [9.821, 9.178, 14.506], [0.297, 3.047, 17.98], [7.109, 1.581, 16.317], [8.646, 9.232, 16.23], [9.218, 5.472, 14.399], [0.826, 2.15, 11.356], [0.472, 4.769, 14.277], [1.712, 2.626, 15.53], [8.901, 4.843, 16.136], [6.952, 7.752, 16.055], [2.312, 4.875, 13.582], [9.322, 7.27, 14.861], [7.4, 5.537, 13.689], [3.949, 7.192, 15.054], [3.662, 9.073, 15.231], [5.509, 2.805, 16.376], [2.189, 8.991, 16.27], [3.584, 1.99, 16.319], [3.516, 4.638, 15.279]]}, "structure_after_r2SCAN": {"cell_angstrom": [10.5, 10.5, 29.0], "elements": "O Si O Si O O Si Si O Si O Si O O O O Si O O O O Si Si O O O Si O O O O O Si O O O O Si O O O O Si O O Si Si Si O O O Si O O Si O O O O O O Si Si O O O O O Si Si Si Si O O O O O Hf O Hf O Hf O O O O Hf O O O Hf O O O Hf Hf O O O O O Hf O O O Hf O O O O O Hf Hf Hf Hf Hf Hf O O Hf O O O O Hf Hf O Hf O O Hf O Hf O O O O Hf Hf Hf O O O O O O O O O O Nb Nb O Zr O Nb O O O O Zr Zr O O O Nb O O Zr O", "tags": "11000111100000111010100001100110101010001001010000001100100111111111110012121112111122121221121111122122122212211212212221221212222211112212121111111111111111111111111111", "positions_angstrom": [[6.805, 0.757, 14.09], [6.989, 2.593, 11.067], [5.775, 4.204, 5.382], [0.482, 7.724, 6.026], [7.397, 4.171, 7.392], [2.718, 3.462, 9.727], [5.625, 0.094, 10.599], [2.091, 8.304, 12.323], [6.631, 3.797, 12.062], [7.151, 4.893, 5.946], [1.87, 5.605, 8.261], [2.647, 4.184, 8.272], [4.549, 8.046, 6.284], [10.038, 4.964, 7.257], [7.066, 2.852, 9.475], [5.98, 5.967, 10.949], [5.85, 7.016, 9.749], [0.224, 9.252, 5.481], [7.304, 7.801, 9.723], [6.677, 8.81, 7.396], [5.737, 1.59, 11.18], [1.114, 0.074, 5.934], [10.056, 5.0, 5.626], [2.691, 8.866, 8.187], [0.391, 0.531, 7.302], [9.251, 5.303, 12.128], [2.003, 3.235, 11.156], [0.072, 7.45, 7.601], [1.223, 1.496, 5.153], [10.201, 6.132, 9.766], [6.655, 8.548, 13.983], [8.544, 4.627, 5.122], [3.328, 8.951, 9.701], [0.797, 4.043, 5.146], [1.161, 4.652, 11.429], [3.434, 2.932, 5.437], [6.766, 10.334, 9.467], [5.918, 7.465, 6.915], [4.088, 4.281, 7.536], [10.306, 6.548, 5.144], [3.182, 9.267, 13.05], [8.363, 1.619, 7.487], [0.286, 5.98, 8.282], [9.757, 3.648, 10.046], [2.669, 10.062, 5.987], [4.545, 5.966, 14.834], [9.507, 0.617, 8.11], [7.537, 9.067, 8.742], [5.611, 6.534, 8.207], [2.092, 7.518, 5.974], [8.942, 9.605, 8.214], [4.738, 3.371, 6.34], [8.462, 2.019, 11.565], [9.863, 1.021, 9.606], [7.131, 2.637, 7.877], [1.788, 3.089, 7.399], [5.779, 6.044, 15.871], [5.706, 2.26, 7.11], [6.842, 6.506, 5.978], [4.842, 5.437, 13.295], [4.125, 10.351, 10.014], [9.841, 2.161, 10.699], [6.226, 5.318, 12.416], [4.509, 7.879, 10.018], [2.434, 6.752, 12.512], [2.108, 8.713, 10.74], [6.066, 9.712, 11.884], [8.61, 9.864, 12.897], [6.971, 9.918, 13.199], [10.144, 4.984, 10.886], [1.808, 2.898, 5.762], [3.081, 8.616, 6.621], [8.956, 0.809, 19.582], [2.03, 9.598, 23.272], [10.437, 0.936, 17.531], [5.53, 9.596, 23.268], [5.54, 8.553, 19.417], [0.213, 7.444, 19.152], [8.996, 8.594, 19.446], [3.78, 3.199, 22.834], [2.03, 3.401, 19.317], [3.85, 2.248, 19.066], [5.443, 9.225, 16.034], [7.459, 6.268, 17.578], [3.783, 4.668, 21.443], [7.282, 4.667, 21.452], [5.582, 4.937, 17.812], [2.038, 7.155, 23.216], [1.995, 6.074, 19.632], [0.279, 4.671, 21.455], [7.279, 3.194, 22.838], [4.002, 0.746, 14.733], [5.581, 0.836, 19.628], [9.029, 7.154, 23.223], [3.692, 7.622, 19.206], [0.319, 2.23, 19.116], [4.541, 1.308, 17.39], [1.881, 8.586, 19.372], [5.661, 6.003, 19.531], [2.033, 4.347, 23.264], [7.284, 1.942, 21.252], [5.523, 10.055, 17.958], [3.788, 7.196, 21.257], [0.272, 1.945, 21.257], [0.147, 8.874, 17.598], [5.532, 5.786, 21.74], [0.277, 9.917, 21.458], [7.283, 7.195, 21.261], [7.286, 0.941, 17.494], [3.778, 9.916, 21.451], [9.028, 4.346, 23.272], [9.062, 4.836, 17.744], [2.067, 4.931, 17.97], [3.781, 8.448, 22.844], [1.811, 10.039, 17.758], [0.28, 8.45, 22.851], [9.03, 5.787, 21.747], [2.017, 0.839, 19.458], [5.531, 1.903, 23.204], [7.28, 8.447, 22.848], [3.779, 1.942, 21.252], [9.094, 3.345, 19.214], [7.282, 9.914, 21.453], [5.531, 7.152, 23.217], [8.978, 10.001, 17.918], [0.278, 3.199, 22.842], [5.526, 3.392, 19.309], [5.531, 11.03, 21.734], [0.282, 7.197, 21.266], [9.028, 9.598, 23.276], [2.028, 11.034, 21.74], [5.527, 4.344, 23.264], [7.297, 7.429, 19.233], [3.68, 9.292, 17.962], [0.311, 0.474, 14.657], [9.027, 6.016, 19.576], [2.028, 1.907, 23.208], [9.028, 11.034, 21.741], [7.282, 2.273, 19.142], [2.033, 5.787, 21.742], [3.728, 6.227, 17.76], [9.026, 1.904, 23.215], [2.122, 1.463, 16.749], [7.262, 8.822, 17.654], [3.775, 3.724, 17.503], [0.32, 6.05, 17.65], [3.017, 3.344, 12.377], [9.12, 2.426, 15.44], [7.259, 3.637, 17.513], [0.642, 8.628, 13.036], [0.475, 2.076, 15.766], [9.849, 9.433, 14.204], [0.382, 3.538, 17.333], [7.177, 1.948, 15.642], [8.685, 9.711, 15.776], [9.17, 5.784, 14.079], [0.84, 2.096, 11.365], [0.503, 5.421, 14.108], [1.713, 3.022, 14.775], [8.791, 4.989, 15.67], [7.057, 7.9, 15.77], [2.292, 4.978, 13.378], [9.114, 7.564, 14.73], [7.291, 5.948, 13.45], [3.911, 7.423, 14.793], [3.724, 9.371, 14.869], [5.619, 3.089, 15.404], [2.181, 9.357, 15.819], [3.702, 2.457, 15.676], [3.361, 4.885, 15.188]]}, "run_times": ["melt and quench of 2 cells with the learned potential PET-MAD, 64 runs (170 atoms): 2,002 to 7,638 s each on 4 vCPUs (AMD EPYC, Intel Xeon).", "r²SCAN relaxation, 128 runs (170 atoms): 120 to 1,322 s each on 16 vCPUs (AMD EPYC, Intel Xeon).", "HSE06 single point, 4 runs (170 atoms): 693 to 792 s each on 16 vCPUs (AMD EPYC)."]}